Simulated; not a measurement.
{"formula": "Li2ZnGe", "space_group": "F-43m", "property": "relaxed structure and ground state", "method": {"name": "rVV10", "program": "VASP 6.6.1", "in_general": "The crystal is relaxed with density functional theory in VASP, a plane-wave PAW code, using rVV10, a nonlocal van der Waals functional, with spin. DFT starts from a learned potential's guess (PET-MAD or PET-OMat) where that lies near the starting structure, and from the starting structure too where the guess goes far. A few collinear magnetic orders are tried wherever a moment survives, and the relaxation keeps the starting symmetry unless such an order lowers it. All this is at 0 K, for perfectly ordered crystals, without zero-point energy, spin–orbit coupling or a Hubbard U. VASP gives the energies, forces and stresses, and our own optimiser moves the atoms and the cell, with the stress corrected for the finite cutoff."}, "structure": {"cell": {"a": 6.21}, "sites": [["Li", "4a", 0, 0, 0], ["Li", "4c", 0.25, 0.25, 0.25], ["Zn", "4b", 0.5, 0.5, 0.5], ["Ge", "4d", 0.75, 0.75, 0.75]], "relaxed_in": "rVV10", "starting_structure": "a measured one from the Crystallography Open Database", "before_relaxation": {"space_group": "F-43m", "cell": {"a": 6.114}, "sites": [["Li", "4a", 0, 0, 0], ["Li", "4c", 0.25, 0.25, 0.25], ["Zn", "4b", 0.5, 0.5, 0.5], ["Ge", "4d", 0.75, 0.75, 0.75]]}}, "values": {"volume_Å3_per_atom": 14.97, "density_g_per_cm3": 4.21, "formation_energy_eV_per_atom": -0.313, "band_gap_eV": 0.0, "magnetic_order": "none"}, "measured": ["Measured at an unlisted temperature: a = 6.114 Å (Solid State Sciences 8, 208, 2006; COD 1528672). The relaxed volume is 4.8% larger."], "notes_on_the_results": {"notes": ["Relaxed Li₂ZnGe: space group F-43m, 4 atoms in the primitive cell, 14.97 Å³ per atom, 4.21 g/cm³", "Neighbours: Li1 has 4 Ge at 2.69 Å, 4 Li at 2.69 Å and 6 Zn at 3.11 Å. Li2 has 4 Li at 2.69 Å, 4 Zn at 2.69 Å and 6 Ge at 3.11 Å. Zn has 10 Li (4 at 2.69 and 6 at 3.11 Å) and 4 Ge at 2.69 Å. Ge has 10 Li (4 at 2.69 and 6 at 3.11 Å) and 4 Zn at 2.69 Å.", "Formation energy: −0.313 eV per atom, from bcc Li (space group Im-3m), hcp Zn (space group P6_3/mmc) and Ge (space group Fd-3m).", "Magnetism: no moments survive from a start with parallel spins.", "Band gap (rVV10): none, as the valence and conduction bands overlap, by at least 0.09 eV. The density of states at the Fermi level, averaged over about 0.1 eV, is 0.04 per eV per atom."]}, "run_times": {"this_calculation": ["VASP, rVV10 single point (4 atoms, 5×5×5 k-mesh, spin-polarised, light settings): 13 s on 16 vCPUs (Intel Xeon).", "The learned potential PET-OMat, finite-difference Hessian to precondition DFT's relaxation, 2 runs (4 atoms): 8 to 9 s each on 4 vCPUs (AMD EPYC).", "VASP, rVV10 relaxation, 2 runs (4 atoms): 22 s (7×7×7 k-mesh, 2 steps) and 50 s (12×12×12 k-mesh, 3 steps) on 16 vCPUs (AMD EPYC).", "VASP, rVV10 single point with band energies (4 atoms, 9×9×9 k-mesh, bands at 319 k-points): 59 s on 16 vCPUs (AMD EPYC).", "Together these used 40 vCPU-minutes."]}}